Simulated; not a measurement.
{"formula": "RbNaNiP2", "space_group": "Cmcm", "property": "relaxed structure and formation energy", "method": {"name": "r²SCAN", "program": "dft", "known_error": "On compounds other than oxides and halides in our tests, it missed measured formation enthalpies by 0.06 eV per atom and volumes by 1.6% on average. Its competing phases and elements may have used any of our builds. Put on one zero, their energies agreed within 0.13 meV per atom in nine of ten, but about one magnetic run in fifty ended in another state."}, "notes": ["A learned potential took the relaxation's first steps, and DFT finished it. No distortion of lower symmetry was looked for, except any that an order of spins or orbitals brings, so the crystal may be unstable against one.", "The hull is built from a list of measured and predicted phases of these elements, in the same method. Most of those were relaxed by a learned potential and then loosely by DFT, which in a few left the potential's cell as it was.", "In our tests the cohesive energies of 22 transition metals missed by 0.4 eV per atom on average, and a compound carries its elements' errors in proportion.", "Our list of phases has no other structure of this formula, so none was compared."], "values": {"formation_energy_eV_per_atom": -0.569, "energy_above_hull_meV_per_atom": 0, "cohesive_energy_eV_per_atom": 3.22, "band_gap_eV": 0.79, "gap_is_direct": false, "least_direct_gap_eV": 0.89, "density_g_per_cm3": 3.43, "volume_Å3_per_atom": 22.16, "magnetic_order": "none", "dimensions_of_bonding": 3, "is_polar": false, "nearest_neighbours_Å": {"P–P": 2.18, "Ni–P": 2.23, "Na–Ni": 2.9, "Rb–P": 3.43}, "neighbours": {"Rb": "8 P (2 at 3.43, 4 at 3.54 and 2 at 3.62 Å) and 4 Na (2 at 3.52 and 2 at 3.59 Å) [distorted RbP₈ cube]", "Na": "2 Ni at 2.90 Å, 6 P (2 at 3.09 and 4 at 3.20 Å) and 4 Rb (2 at 3.52 and 2 at 3.59 Å)", "Ni": "4 P at 2.23 Å, 2 Ni at 2.77 Å and 2 Na at 2.90 Å", "P": "1 P at 2.18 Å, 2 Ni at 2.23 Å, 3 Na (1 at 3.09 and 2 at 3.20 Å) and 4 Rb (1 at 3.43, 2 at 3.54 and 1 at 3.62 Å)"}, "shortest_distances_of_other_pairs_Å": {"Rb–Rb": 3.76, "Rb–Ni": 3.78}, "lowest_mixture_of_other_formulas": [{"formula": "RbNi2P2", "space_group": "C2/m", "share_of_atoms": 0.467, "formation_energy_eV_per_atom": -0.599, "structure_is_from": "Alexandria"}, {"formula": "Na3P", "space_group": "P6_3/mmc", "share_of_atoms": 0.267, "formation_energy_eV_per_atom": -0.469, "structure_is_from": "the Materials Project"}, {"formula": "Rb2P3", "space_group": "Fmmm", "share_of_atoms": 0.2, "formation_energy_eV_per_atom": -0.571, "structure_is_from": "the Materials Project"}, {"formula": "Rb2NiP2", "space_group": "Cmcm", "share_of_atoms": 0.067, "formation_energy_eV_per_atom": -0.565, "structure_is_from": "the Materials Project"}], "energy_above_that_mixture_meV_per_atom": -13}, "structure": {"cell": {"a": 6.559, "b": 12.188, "c": 5.545}, "sites": [["Rb", "4c", 0, 0.396, 0.25], ["Na", "4c", 0, 0.7908, 0.25], ["Ni", "4a", 0, 0, 0], ["P", "8g", 0.1658, 0.1124, 0.25]], "relaxed_in": "r²SCAN", "before_relaxation": {"source": "a calculated one, made by putting other elements into a structure from the Materials Project or the Crystallography Open Database and relaxing it with the learned potential PET-OMat", "space_group": "Cmcm", "cell": {"a": 6.55, "b": 12.259, "c": 5.621}, "sites": [["Rb", "4c", 0, 0.3955, 0.25], ["Na", "4c", 0, 0.7898, 0.25], ["Ni", "4a", 0, 0, 0], ["P", "8g", 0.1669, 0.1128, 0.25]]}}, "notes_on_the_results": {"notes": ["Through its 6 P, Na shares edges with 6 Na and 4 Ni, and corners with 4 Ni. Through its 4 P, Ni shares edges with 4 Na and 2 Ni, and corners with 4 Na. That count leaves out Rb.", "The formation energy is relative to bcc Rb, bcc Na, ferromagnetic fcc Ni and black P (measured enthalpies usually start from red P or else from white P, which lies higher).", "The relaxed crystal is itself among the listed phases, one from our own calculations.", "No moments survive from a start with parallel spins.", "The band gap is indirect, from the zone-boundary point k = (0, 1, 0) to the zone-boundary point k = (0.5, 0.5, 0). The least direct gap lies at the zone-boundary point k = (0.5, 0.5, 0). Here k is in the reciprocal axes of the conventional cell.", "At its size, the gap in r²SCAN is typically 20 to 40% too narrow, by our tests, and can be under half the real one."]}, "run_times": {"relaxation_and_ground_state": ["r²SCAN single point, 3 runs (10 atoms): from 15 s (48 k-points, spin-polarised) to 21 s (256 k-points) on 4 vCPUs (Intel Xeon), summing to 54 s.", "r²SCAN relaxation (10 atoms, 96 k-points, 5 steps): 24 s on 4 vCPUs (Intel Xeon).", "r²SCAN single point with band energies (10 atoms, 120 k-points, bands at 114 k-points): 9 s on 16 vCPUs (Intel Xeon).", "r²SCAN single point with band energies (10 atoms, 120 k-points, bands at 34 k-points): 9 s on 4 vCPUs (Intel Xeon).", "Together these used 8.2 vCPU-minutes."]}}